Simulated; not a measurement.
{"formula": "TlBiPo2", "space_group": "R-3m", "property": "spin–orbit splittings at the band edges", "method": {"name": "r²SCAN with spin–orbit coupling", "program": "dft", "known_error": "In our tests on 11 semiconductors with no atom heavier than tellurium, r²SCAN's split-off energies were typically 5% under the measured ones (in Carrier and Wei, arXiv:cond-mat/0403409), while its gaps are usually too narrow, and its spin splittings have had only one test against measurement (Sakano et al., arXiv:1205.3005)."}, "notes": ["The bands, and so the gap, were made self-consistent with spin–orbit coupling, with no atom moved.", "The remaining notes are on the crystal's structure and ground state.", "Nearly all the compounds of Po from which the hull is built are copies of like elements' compounds, so a missing competing phase is likelier than usual.", "Without spin–orbit coupling, the gap in r²SCAN+rVV10 of a compound of Pb, Bi or Po can be far wider than the real one, as it is in PbTe and Bi₂Te₃."], "structure": {"cell": {"a": 4.625, "c": 23.704}, "sites": [["Tl", "3a", 0, 0, 0], ["Bi", "3b", 0, 0, 0.5], ["Po", "6c", 0, 0, 0.2435]], "relaxed_in": "r²SCAN+rVV10", "starting_structure": "a guess, made by putting other elements into another crystal's structure, with its cell estimated from like compounds, by learned potentials and a fit to DFT's volumes"}, "values": {"r²SCAN_gap_without_the_coupling_eV": 0.11, "r²SCAN_gap_with_the_coupling_eV": 0.0}, "ground_state": {"method": "r²SCAN+rVV10", "program": "dft", "energy_above_hull_meV_per_atom": 0, "magnetic_order": "none"}, "notes_on_the_results": {"notes": ["With the coupling any gap is under 0.05 eV in this functional, so there are no band edges to tell of.", "The remaining notes are on the crystal's structure and ground state.", "Spin–orbit coupling takes the ground state's density of states at the Fermi level from 0.00 to 0.04 per eV per atom."]}, "run_times": {"this_property": ["r²SCAN single point, 2 runs (4 atoms): 4 s (64 k-points) and 8 s (256 k-points) on 4 vCPUs (Intel Xeon).", "r²SCAN single point with band energies, 4 runs (4 atoms, 196 k-points): from 9 s (bands at 11 k-points) to 21 s (bands at 98 k-points) on 4 vCPUs (Intel Xeon), summing to 52 s.", "r²SCAN+SOC single point with band energies (4 atoms, 108 k-points, with a search for the band edges over many further k-points): 52 s on 16 vCPUs (AMD EPYC).", "Together these used 18 vCPU-minutes."]}}